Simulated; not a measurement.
{"formula": "Ca5Ga2As6", "space_group": "Pbam", "property": "band gap under pressure", "method": {"name": "r²SCAN, from cells of slightly less and more volume with the shape and atoms relaxed, at 0 K", "program": "dft", "known_error": "In our tests of r²SCAN on nine mostly stiff crystals without moments, the gap's dE/d ln V was on average 1.0 eV from the measured one and its dE/dP 7 meV per GPa, though a soft crystal's error per GPa can be many times that."}, "caution": "Some of these results are doubtful; see the notes after them.", "values": {"gap_slope_with_pressure_meV_per_GPa": 4.2, "gap_slope_with_log_volume_eV": -0.23, "least_direct_gap_slope_with_log_volume_eV": -0.15, "hydrostatic_bulk_modulus_GPa": 54.2}, "structure": {"cell": {"a": 11.38, "b": 13.171, "c": 4.144}, "sites": [["Ca", "2a", 0, 0, 0], ["Ca", "4g", 0.0888, 0.2518, 0], ["Ca", "4g", 0.175, 0.5145, 0], ["Ga", "4h", 0.1723, 0.7121, 0.5], ["As", "4g", 0.1613, 0.8185, 0], ["As", "4h", 0.019, 0.407, 0.5], ["As", "4h", 0.1561, 0.0976, 0.5]], "relaxed_in": "r²SCAN", "starting_structure": "a measured one from the Crystallography Open Database"}, "ground_state": {"method": "r²SCAN", "program": "dft", "energy_above_hull_meV_per_atom": 0, "band_gap_eV": 0.38, "magnetic_order": "none"}, "notes_on_the_results": {"notes": ["With 1% less and more volume (steps of 0.01 in ln V), and the shape and atoms relaxed, the pressure changes by +0.55 and −0.53 GPa, which is a bulk modulus of 54.2 GPa. Each 1% of volume changes a by 0.34%, b by 0.37% and c by 0.29%.", "The r²SCAN gap changes by +2 meV when squeezed and by −3 meV when stretched, so dE/d ln V is −0.23 eV and dE/dP is 4.2 meV per GPa.", "The least direct gap changes by +1 meV when squeezed and by −2 meV when stretched, so its dE/d ln V is −0.15 eV and its dE/dP is 2.7 meV per GPa.", "A slope of under 1 eV in the volume is within the method's error, so even its sign is unsure.", "The remaining notes are on the crystal's structure and ground state.", "In r²SCAN, a gap as narrow as this crystal's is often half the real one, or less."]}, "run_times": {"this_property": ["r²SCAN relaxation in a fixed cell, 6 runs (26 atoms, 72 k-points): from 21 s (1 step) to 82 s (6 steps) on 16 vCPUs (AMD EPYC), summing to 4.8 min.", "r²SCAN single point with band energies, 3 runs (26 atoms, 40 k-points, bands at 16 k-points): 18 to 22 s each on 16 vCPUs (AMD EPYC), summing to 61 s.", "Together these used 94 vCPU-minutes."]}}